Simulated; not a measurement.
{"reaction": "Ga(iPr-amd)3 → Ga(iPr-amd)2 + iPr-amd", "what": "Loss of iPr-amd from tris(N,N'-diisopropylacetamidinato)gallium as a radical, in the gas", "ligands": {"iPr-amd": "N,N'-diisopropylacetamidinato"}, "about": "Each species is calculated as one uncharged molecule in vacuum, in its lowest form found, whatever its form in a real solid, liquid or vapour. Molecules are chosen to fill series, and some have never been made.", "series": ["Loss of iPr-amd from M(iPr-amd)3 as a radical, in the gas", "Loss of X from GaX3 as a radical, in the gas", "Loss of iPr-amd from Ga(iPr-amd)Z2 as a radical, in the gas"], "method": {"program": "The DFT code, in Gaussian basis sets, with all electrons and scalar relativity (X2C).", "structures": "Shapes, conformers and spins were searched with the learned potential OrbMol-v2. The lowest few of each spin were then relaxed in PBE0-D3(BJ), which also gave the harmonic vibrations. That used x2c-TZVPPall on C and H, and the energies' basis on other atoms.", "energies": "Single points on those structures, each with a search for lower electronic states, in x2c-TZVPPall (quadruple zeta from K on) with added diffuse functions, and with no counterpoise correction. Open shells are unrestricted, and so is a singlet where that lowers it. Each species has the spin that is lowest in ωB97M-V, which is the main method. ωB97M(2) is a double hybrid.", "thermal_terms": "An ideal gas at 1 bar, of rigid rotors with PBE0-D3(BJ)'s unscaled harmonic vibrations. The entropy of modes under about 100 cm⁻¹ is damped by Grimme's formula. Only one conformer counts, so entropies and free energies of floppy molecules are rough. All the methods share these terms, and the spin–orbit shift.", "charges_and_bond_orders": "Intrinsic charges and spin populations come from the DFT code's own form of intrinsic atomic orbitals, and bond orders are Wiberg–Mayer indices in similar orbitals.", "spin_orbit_coupling": "Only degenerate radicals' first-order lowering is counted, from their PBE0 orbitals, or for a free atom from the DFT code's built-in PBE atom."}, "check_against_measurements": "This reaction counts as unchecked, as the check had too few cases like it. On 36 measured main-group bond enthalpies (nearly all to H, halogens or alkyls, and none of them to Ga or In), ωB97M-V is off by a mean of 10 kJ/mol (3.1%), and passes the marks that were set beforehand.", "check_of_the_search": "Of 139 random reactions that were searched again, with 2.5 times the effort and other random starts, 0 of 263 species and 2 of 32 saddles came out over 4 kJ/mol lower. The largest fall in a barrier was 41 kJ/mol (13%). The reaction enthalpies moved by a mean of 0.1 kJ/mol (0.04%). That leaves out 1 whose repeat hadn't ended.", "products_less_reactants": {"enthalpy_at_298_K_kJ_per_mol": {"ωB97M-V": 369.2, "PBE0-D3(BJ)": 343.8, "r²SCAN-D4": 330.9, "ωB97M(2)": 368.6}, "agreement": "The 4 values agree on its sign. They span 38 kJ/mol, or 10% of ωB97M-V's.", "its_parts_kJ_per_mol": {"ωB97M-V electronic energy": 382.5, "spin–orbit shift": 0.0, "PBE0-D3(BJ) zero-point energy": -15.5, "heating to 298 K": 2.2}, "PBE0-D3(BJ)_entropy_at_298_K_J_per_mol_K": 256, "ωB97M-V_Gibbs_energy_at_1_bar_kJ_per_mol": {"298 K": 293, "500 K": 241, "700 K": 190}, "D3(BJ)_dispersion's_part_of_PBE0's_value_kJ_per_mol": 71.5}, "the_broken_bond_in_PBE0-D3(BJ)": {"ligand": "iPr-amd", "binds": "by 2 of its 2 possible donor atoms", "distances_Å": {"Ga–N": [2.081, 2.102]}, "sum_of_those_bonds'_orders": 0.92, "ligand's_intrinsic_charge_e": -0.28, "ligand's_Bader_charge_e": -0.61, "electronic_energy_to_part_the_unrelaxed_fragments_kJ_per_mol": 403, "their_relaxation_afterwards_kJ_per_mol": {"the rest": -12, "the ligand": -36}}, "ceilings_on_the_rate": {"method": "A rough ceiling, as no path was searched: the equilibrium constant, times the rate at which the two products would rejoin if every collision of hard spheres 5 Å across did so, and at most kT/h. A barrier to rejoining, a change of spin or the need to line up makes the real rate lower, perhaps by powers of ten. It's the forward rate alone, in the high-pressure limit, so a small molecule at a reactor's pressure can be far slower, and a surface far faster. The rates aren't checked against measurements, and an error of 10 kJ/mol changes one 8-fold at 300 °C. The methods share their entropies, whose error can be tenfold too, and isn't in the spread.", "200 °C": {"log10_of_the_rate_per_s": {"ωB97M-V": -17.8, "PBE0-D3(BJ)": -15.0, "r²SCAN-D4": -13.5, "ωB97M(2)": -17.7}, "spread_across_methods_in_powers_of_ten": 4.2, "in_ωB97M-V": {"set_by": "the products' parting", "ΔH_kJ_per_mol": 368, "log10_of_the_prefactor_of_exp(−ΔH/RT)_per_s": 22.8}}, "300 °C": {"log10_of_the_rate_per_s": {"ωB97M-V": -10.7, "PBE0-D3(BJ)": -8.4, "r²SCAN-D4": -7.2, "ωB97M(2)": -10.7}, "spread_across_methods_in_powers_of_ten": 3.5, "in_ωB97M-V": {"set_by": "the products' parting", "ΔH_kJ_per_mol": 367, "log10_of_the_prefactor_of_exp(−ΔH/RT)_per_s": 22.7}}, "400 °C": {"log10_of_the_rate_per_s": {"ωB97M-V": -5.8, "PBE0-D3(BJ)": -3.8, "r²SCAN-D4": -2.8, "ωB97M(2)": -5.7}, "spread_across_methods_in_powers_of_ten": 3.0, "in_ωB97M-V": {"set_by": "the products' parting", "ΔH_kJ_per_mol": 366, "log10_of_the_prefactor_of_exp(−ΔH/RT)_per_s": 22.6}}}, "species": [{"species": "Ga(iPr-amd)3", "name": "tris(N,N'-diisopropylacetamidinato)gallium", "formula": "C24H51GaN6", "spin": "singlet", "starts_relaxed": {"by the learned potential": 60, "by DFT, until clearly higher": 2}, "in_PBE0-D3(BJ)": {"bonds_to_the_centre": [{"ligand": "iPr-amd", "count": 2, "binds": "by 2 of its 2 possible donor atoms", "distances_Å": {"Ga–N": [2.058, 2.103]}, "sum_of_those_bonds'_orders": 0.92, "ligand's_intrinsic_charge_e": -0.28}, {"ligand": "iPr-amd", "count": 1, "binds": "by 2 of its 2 possible donor atoms", "distances_Å": {"Ga–N": [2.081, 2.102]}, "sum_of_those_bonds'_orders": 0.92, "ligand's_intrinsic_charge_e": -0.28}], "angles_degrees": {"N–Ga–N": [63, 64, 94, 98, 99, 100, 107, 108, 155, 161]}, "centre's_charge_e": {"intrinsic": 0.86, "Bader": 1.84}, "dipole_moment_D": 0.15, "highest_filled_level_eV": -5.29, "orbital_gap_eV": 5.05, "zero_point_energy_kJ_per_mol": 1931.1, "entropy_at_298_K_J_per_mol_K": 953, "strongest_harmonic_infrared_bands_[cm⁻¹,km/mol]": [[1464, 185], [1591, 509], [1608, 1042], [3055, 207], [3130, 332]], "atoms_Å": "Ga 0.000 0.000 0.000; C -3.601 -2.452 0.187; C -3.225 -1.003 -0.106; C -3.197 -0.754 -1.602; N -1.950 -0.635 0.467; C -1.808 -0.224 1.715; C -2.878 -0.301 2.760; N -0.613 0.281 1.944; C -0.123 0.680 3.240; C 0.343 2.128 3.202; C 1.000 -0.236 3.711; H -2.873 -3.132 -0.257; H -3.627 -2.650 1.260; H -4.585 -2.688 -0.227; H -4.015 -0.362 0.312; H -4.160 -1.001 -2.053; H -2.965 0.289 -1.816; H -2.427 -1.366 -2.072; H -2.611 -1.045 3.513; H -3.838 -0.581 2.335; H -2.990 0.657 3.268; H -0.934 0.611 3.975; H -0.488 2.804 2.998; H 0.798 2.421 4.151; H 1.083 2.256 2.411; H 1.387 0.090 4.679; H 0.645 -1.262 3.809; H 1.816 -0.224 2.987; C 2.829 2.262 -0.593; C 3.238 0.998 0.141; C 3.895 1.344 1.473; N 2.086 0.137 0.298; C 2.177 -1.178 0.389; C 3.459 -1.930 0.573; N 1.005 -1.771 0.282; C 0.776 -3.181 0.484; C 0.110 -3.787 -0.744; C -0.063 -3.430 1.731; H 2.072 2.802 -0.023; H 2.400 2.021 -1.566; H 3.688 2.918 -0.739; H 3.992 0.495 -0.482; H 3.201 1.897 2.108; H 4.783 1.962 1.319; H 4.196 0.446 2.016; H 3.498 -2.365 1.574; H 3.532 -2.748 -0.144; H 4.326 -1.286 0.452; H 1.737 -3.690 0.626; H -0.810 -3.247 -0.969; H -0.137 -4.838 -0.579; H 0.761 -3.721 -1.616; H -1.017 -2.908 1.646; H -0.258 -4.497 1.860; H 0.449 -3.063 2.620; C -0.412 4.151 -0.081; C -1.346 3.043 -0.552; C -2.452 2.798 0.464; N -0.628 1.823 -0.839; C -0.327 1.411 -2.055; C -0.458 2.240 -3.296; N 0.139 0.176 -2.069; C 0.703 -0.435 -3.252; C 2.060 -1.058 -2.956; C -0.244 -1.464 -3.857; H 0.345 4.369 -0.837; H -0.968 5.069 0.124; H 0.100 3.851 0.834; H -1.840 3.397 -1.465; H -3.007 3.720 0.650; H -3.148 2.040 0.103; H -2.032 2.449 1.406; H -1.005 1.698 -4.069; H -0.961 3.184 -3.109; H 0.534 2.465 -3.693; H 0.869 0.339 -4.011; H 2.754 -0.312 -2.566; H 1.959 -1.846 -2.211; H 2.487 -1.490 -3.864; H -0.444 -2.262 -3.141; H -1.197 -1.006 -4.127; H 0.189 -1.911 -4.755"}}, {"species": "Ga(iPr-amd)2", "name": "bis(N,N'-diisopropylacetamidinato)gallium", "formula": "C16H34GaN4", "spin": "doublet", "⟨S²⟩_in_ωB97M-V": 0.752, "starts_relaxed": {"by the learned potential": 56, "by DFT, until clearly higher": 2}, "in_PBE0-D3(BJ)": {"bonds_to_the_centre": [{"ligand": "iPr-amd", "count": 2, "binds": "by 2 of its 2 possible donor atoms", "distances_Å": {"Ga–N": [1.997, 2.171]}, "sum_of_those_bonds'_orders": 1.02, "ligand's_intrinsic_charge_e": -0.26}], "angles_degrees": {"N–Ga–N": [63, 105, 109, 160]}, "centre's_charge_e": {"intrinsic": 0.51, "Bader": 1.19}, "centre's_intrinsic_spin_population": 0.77, "dipole_moment_D": 1.93, "highest_filled_level_eV": -4.08, "orbital_gap_eV": 2.93, "zero_point_energy_kJ_per_mol": 1282.9, "entropy_at_298_K_J_per_mol_K": 743, "strongest_harmonic_infrared_bands_[cm⁻¹,km/mol]": [[1360, 147], [1547, 222], [1592, 811], [3047, 199], [3128, 234]], "atoms_Å": "Ga 0.000 0.000 0.000; C -1.171 3.384 1.131; C 0.304 3.070 0.934; C 0.995 2.796 2.264; N 0.459 1.943 0.049; C 1.146 1.944 -1.086; C 1.703 3.194 -1.695; N 1.267 0.740 -1.600; C 1.757 0.460 -2.928; C 3.275 0.319 -2.955; C 1.086 -0.802 -3.445; H -1.682 2.515 1.549; H -1.646 3.627 0.179; H -1.309 4.225 1.815; H 0.778 3.950 0.483; H 0.570 1.902 2.723; H 2.062 2.626 2.115; H 0.870 3.635 2.953; H 2.078 3.014 -2.699; H 0.945 3.977 -1.737; H 2.530 3.568 -1.087; H 1.481 1.276 -3.612; H 3.630 0.118 -3.968; H 3.762 1.227 -2.594; H 3.590 -0.505 -2.312; H 1.321 -1.650 -2.797; H 0.001 -0.685 -3.457; H 1.426 -1.038 -4.455; C 3.561 -0.286 1.082; C 2.605 -1.467 1.204; C 2.825 -2.473 0.084; N 1.240 -1.007 1.199; C 0.394 -1.095 2.218; C 0.704 -1.868 3.463; N -0.725 -0.442 1.998; C -1.909 -0.545 2.816; C -3.133 -0.326 1.940; C -1.886 0.446 3.974; H 4.601 -0.621 1.066; H 3.356 0.261 0.160; H 3.431 0.401 1.920; H 2.812 -1.972 2.154; H 2.595 -2.013 -0.879; H 2.171 -3.338 0.206; H 3.860 -2.819 0.060; H -0.173 -1.964 4.099; H 1.074 -2.865 3.220; H 1.482 -1.357 4.035; H -1.990 -1.557 3.237; H -3.164 -1.058 1.132; H -4.050 -0.408 2.526; H -3.103 0.667 1.487; H -1.015 0.287 4.613; H -2.784 0.348 4.590; H -1.840 1.469 3.598"}}, {"species": "iPr-amd", "name": "the neutral radical of the N,N'-diisopropylacetamidinato ligand", "formula": "C8H17N2", "smiles": "CC([N]C(C)C)=NC(C)C", "spin": "doublet", "⟨S²⟩_in_ωB97M-V": 0.785}], "run_times": ["search over shapes, conformers and spins, with the learned potential OrbMol-v2, 3 runs (27 to 82 atoms): 97 to 3,113 s each on 4 vCPUs (AMD EPYC).", "PBE0-D3(BJ) relaxations and vibrations, in the DFT code (82 atoms): 110 s on one H200.", "single points in four functionals, with PBE0's charges and bond orders, in the DFT code (82 atoms): 80 s on one H200.", "PBE0-D3(BJ) relaxations and vibrations, in the DFT code (55 atoms): 1,317 s on 32 vCPUs (AMD EPYC).", "single points in four functionals, with PBE0's charges and bond orders, in the DFT code (55 atoms): 390 s on 32 vCPUs (AMD EPYC).", "PBE0-D3(BJ) relaxations and vibrations, in the DFT code (27 atoms): 157 s on 8 vCPUs (AMD EPYC).", "single points in four functionals, with PBE0's charges and bond orders, in the DFT code (27 atoms): 99 s on 8 vCPUs (AMD EPYC).", "PBE0-D3(BJ) single points of the two unrelaxed fragments, in the DFT code (55 atoms): 20 s on 32 vCPUs (AMD EPYC)."]}